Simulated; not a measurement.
{"formula": "Ti2O3", "space_group": "R-3c", "property": "the elastic constants, and the bulk, shear and Young's moduli", "method": {"name": "small strains, starting from the crystal as relaxed in r²SCAN", "program": "VASP 6.6.1", "run_in": "r²SCAN", "as_run": ["VASP strained the relaxed crystal, in r²SCAN."], "in_general": "The cell is strained slightly along each independent direction, its atoms are relaxed, and the elastic constants are read from the stresses, in the ground state's own method and magnetic order. The moduli are Hill's means for a dense polycrystal at 0 K. They say how a perfect crystal gives at first, and nothing of when it yields or breaks. Our DFT code, VASP or ABINIT gives the forces and stresses, and our own scripts fit the constants to them. Outside our DFT code they also relax the atoms, and they correct VASP's stress for its cutoff."}, "notes": ["VASP strained the relaxed crystal, in r²SCAN."], "structure": {"cell": {"a": 5.097, "c": 13.745}, "sites": [["Ti", "12c", 0, 0, 0.156], ["O", "18e", 0.3146, 0, 0.25]], "relaxed_in": "r²SCAN", "starting_structure": "a measured one from the Crystallography Open Database"}, "values": {"bulk_modulus_in_GPa": 231, "shear_modulus_in_GPa": 97, "Young's_modulus_in_GPa": 256}, "notes_on_the_results": {"notes": ["Elastic constants in GPa (atoms relaxed under strains of about 2%, x along a and y in the plane of a and b): C₁₁ = 358, C₁₂ = 158, C₁₃ = 183, C₃₃ = 319, C₄₄ = 112, C₁₄ = −5.9.", "A polycrystal, by Hill's mean: bulk modulus 231 GPa, shear modulus 97.3 GPa, Young's modulus 256 GPa, Poisson's ratio 0.32."]}, "run_times": {"this_calculation": ["The learned potential PET-OMat, finite-difference Hessian to precondition DFT's relaxation, 4 runs (10 atoms): 11 to 14 s each on 4 vCPUs (AMD EPYC), summing to 48 s.", "VASP, r²SCAN relaxation in a fixed cell for the elastic constants, 4 runs (10 atoms, 11×11×11 k-mesh): from 15 min (4 steps) to 27 min (5 steps) on 32 vCPUs (AMD EPYC), summing to 89 min.", "Together these used 48 vCPU-hours."]}}